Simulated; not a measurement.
{"material": "amorphous SiO₂/largely crystalline HfO₂ with an oxide layer of 75% W and 25% Y", "family": "dipole layers between amorphous silica and largely crystalline hafnia", "design": {"dopant": "Y", "codopant": "W", "share": 75}, "added_cations_1e14_per_cm2": {"W": 5.44, "Y": 1.81}, "method": "Learned potentials made this structure. NEP89 quenched the two films, and PET-MAD relaxed them, and then, with every mass set to 25 u, melted the middle of the stack at 5000 K, held it at 3200 K for 4.5 ps, cooled it to 1400 K in 9 ps and then to 100 K, and relaxed it. r²SCAN at 500 eV (PAW, Γ point, dipole correction) then relaxed it for up to 12 steps, towards 0.12 eV/Å. Atoms tagged 0 stayed where the potentials put them, and those tagged 2 moved as one body. The undoped stacks' and crystalline oxides' values were calculated beforehand in the DFT code, with the same PAW files. A threshold shift is the vacuum step of a blank, which is the same stack with a layer of HfO₂, less this stack's.", "check_against_measurements": "This method missed its check: for six elements, differences between mean shifts were 0.32 V off, where 0.25 was allowed and predicting no change gives 0.44. That supports a large change's direction, and not its size. The other quantities are unchecked. No measured shift was compared for W. Measured with Y alone, in other stacks: −0.14 V for 0.1 nm of its oxide, and −0.22 V for 0.7 nm (Zheng et al., IEEE Transactions on Electron Devices, 2022).", "limits": "There is no silicon channel, gate metal or fixed charge, and the layer was put at the interface by hand. The potentials have no explicit long-range electrostatics. PET-MAD's energies favour large dipoles more than r²SCAN's do, so it probably exaggerates differences between layers. The slab's free faces can set its gap. The melt's height is fixed by an assumed volume for each oxide, which the added thickness mostly repeats.", "note": "This is one small glass. Its step scatters from glass to glass by 0.6 to 1.2 V, depending on the layer, so only the mean of many is a prediction. A state's shares are as the DFT code divides it among the atoms, and another division would give other shares.", "zero_of_the_shifts": "The blank only adds HfO₂ to HfO₂, which should shift nothing, yet its vacuum step lies 0.26 ± 0.05 V from that of the stack with no layer, for an unknown cause. So the zero of these shifts is unsure by about that much, and those from the blank were mostly more negative than the measured ones. This layer's mean shift is negative from the blank and positive from the stack with no layer, so the calculation doesn't show which way it moves a threshold.", "threshold_shift_of_all_cells_V": {"mean": -0.235, "standard_error": 0.076, "cells": 127, "mean_from_the_stack_with_no_layer": 0.027}, "r2SCAN": {"vacuum_step_hafnia_less_silica_eV": -1.777, "slab_gap_eV": 2.626, "highest_filled_state_shares": {"Si": 0.02, "O": 0.95, "Hf": 0.03, "Y": 0.0, "W": 0.0}, "lowest_empty_state_shares": {"Si": 0.0, "O": 0.36, "Hf": 0.06, "Y": 0.01, "W": 0.57}, "threshold_shift_V": 0.237, "largest_force_left_eV_per_angstrom": 0.128, "dopants": {"W": {"effective_coordination_number": 4.82, "oxygen_bond_angstrom": 1.853, "share_of_its_oxygens_on_Si": 0.07, "share_of_its_oxygens_on_Hf": 0.71}, "Y": {"effective_coordination_number": 6.1, "oxygen_bond_angstrom": 2.329, "share_of_its_oxygens_on_Si": 0.14, "share_of_its_oxygens_on_Hf": 0.86}}, "Si_O_Si_bridges": 44, "oxygens_on_one_Si": 8, "O_O_bonds": 0}, "structure_from_the_learned_potentials": {"cell_angstrom": [10.5, 10.5, 31.0], "elements": "Si O Si O O O O Si Si Si O Si Si O O O O O Si O O O Si Si O O Si O O Si Si O Si O O O O O Si O O Si O O O O O Si Si O O O O Si Si O O O O O O Si Si O O O O Si O Si O O O Hf Hf O Hf Hf O Hf Hf O O O O O O O O O Hf Hf Hf O O O O O O O Hf Hf Hf Hf O O O O Hf O O O Hf O O Hf O O O O O Hf O O O O O Hf O O O O Hf O Hf Hf Hf Hf O O O O O Hf O O O Y O O W O O Y O O W O O W O W O O W O O O O O O W O", "tags": "11111001000011011001110101010110000100111000010100101100000111001011101122211121121121111122211112121112121211111212221211212212111211111211122111111111111111111111111111111", "positions_angstrom": [[5.248, 7.399, 11.209], [0.485, 10.031, 12.345], [1.78, 4.381, 10.868], [1.119, 1.894, 14.167], [7.376, 0.282, 10.2], [4.228, 0.771, 6.24], [3.615, 0.023, 8.594], [10.218, 6.512, 10.366], [8.544, 1.323, 6.356], [1.654, 8.799, 6.86], [7.317, 7.693, 6.337], [6.32, 3.353, 6.392], [7.355, 5.639, 10.03], [7.472, 4.02, 9.826], [10.498, 6.438, 8.781], [8.808, 1.472, 14.541], [6.265, 6.12, 11.149], [3.289, 8.769, 6.691], [4.272, 9.977, 7.21], [6.093, 8.762, 11.136], [10.303, 1.924, 11.751], [4.618, 0.716, 16.336], [1.027, 1.058, 6.071], [6.077, 3.274, 9.416], [3.034, 5.487, 8.257], [5.634, 2.39, 10.721], [7.544, 6.204, 6.98], [10.448, 7.93, 11.076], [8.376, 9.32, 8.22], [7.124, 9.916, 11.562], [0.35, 8.256, 15.296], [3.107, 3.1, 7.366], [0.102, 6.146, 7.201], [7.594, 2.522, 5.807], [7.888, 10.376, 5.94], [1.97, 8.337, 15.422], [9.104, 5.886, 6.673], [1.35, 9.315, 8.402], [0.5, 2.764, 12.96], [9.894, 0.065, 9.966], [8.713, 6.124, 10.696], [2.081, 4.222, 7.901], [1.308, 1.248, 7.677], [0.946, 4.78, 6.894], [2.177, 1.953, 5.293], [1.735, 3.475, 12.197], [8.712, 1.345, 8.0], [5.796, 2.001, 12.326], [7.343, 9.203, 6.94], [6.665, 4.953, 6.399], [6.988, 3.031, 12.996], [1.139, 9.95, 5.813], [6.454, 0.517, 12.52], [3.97, 5.618, 9.544], [8.544, 0.18, 9.124], [5.803, 9.532, 7.332], [6.145, 2.661, 7.87], [0.892, 7.412, 6.552], [7.179, 6.339, 8.558], [3.203, 5.932, 17.678], [1.519, 3.726, 9.38], [0.389, 0.575, 11.11], [2.012, 0.276, 8.788], [4.918, 3.121, 5.555], [3.229, 5.076, 10.875], [10.025, 1.533, 5.711], [1.795, 0.745, 10.316], [9.997, 8.743, 12.396], [5.123, 4.556, 9.227], [3.613, 2.255, 6.066], [4.394, 7.154, 9.827], [8.444, 9.237, 12.239], [2.081, 9.64, 23.858], [9.087, 7.968, 24.988], [0.348, 5.532, 23.38], [0.407, 6.478, 21.455], [9.105, 2.634, 22.739], [10.44, 1.23, 15.904], [9.097, 4.542, 23.886], [5.607, 0.09, 17.889], [5.833, 7.652, 21.18], [7.338, 6.724, 25.116], [3.577, 9.976, 14.11], [7.395, 1.076, 22.578], [5.586, 1.576, 24.562], [0.077, 9.034, 21.441], [8.98, 10.079, 19.697], [9.04, 0.633, 17.308], [8.991, 1.895, 20.675], [7.462, 8.879, 21.468], [3.828, 0.241, 24.395], [7.33, 0.24, 24.407], [5.585, 7.977, 24.982], [5.345, 6.731, 19.324], [3.859, 3.557, 22.404], [0.34, 1.698, 18.749], [2.821, 4.649, 19.944], [3.84, 9.163, 25.698], [0.694, 9.58, 18.563], [9.088, 1.572, 24.578], [0.318, 0.443, 20.408], [3.399, 1.318, 14.82], [7.386, 0.332, 20.653], [3.848, 5.535, 23.378], [4.609, 8.59, 17.409], [2.087, 1.576, 24.56], [7.36, 6.297, 21.432], [2.076, 7.07, 23.182], [8.871, 2.298, 18.454], [3.612, 0.938, 22.514], [10.197, 9.672, 15.762], [4.098, 8.908, 21.633], [2.044, 2.645, 22.734], [5.598, 4.549, 23.875], [10.0, 4.194, 18.918], [0.327, 0.238, 24.405], [5.578, 7.069, 23.176], [3.838, 6.722, 25.119], [4.933, 3.328, 17.779], [0.333, 9.158, 25.707], [5.396, 1.408, 21.027], [9.389, 9.065, 17.843], [7.327, 9.161, 25.707], [2.452, 7.611, 19.58], [2.097, 4.546, 23.877], [0.338, 6.718, 25.125], [7.324, 3.606, 22.337], [7.353, 5.533, 23.378], [0.315, 3.685, 22.303], [1.827, 2.128, 20.76], [3.961, 6.333, 21.419], [5.587, 9.641, 23.846], [3.793, 8.047, 14.294], [9.147, 7.462, 19.114], [1.268, 3.431, 19.284], [9.112, 7.596, 21.066], [5.618, 2.667, 22.814], [2.084, 7.972, 24.987], [4.496, 2.061, 13.232], [3.323, 3.451, 15.256], [0.266, 1.08, 22.54], [9.091, 7.065, 23.18], [9.081, 9.636, 23.861], [1.821, 8.102, 21.469], [2.061, 3.729, 17.535], [7.74, 6.888, 16.887], [6.971, 1.296, 18.802], [9.469, 5.342, 17.016], [2.207, 10.101, 20.788], [5.668, 9.653, 19.937], [4.064, 0.066, 20.788], [0.897, 5.093, 15.587], [0.649, 5.476, 11.14], [2.479, 9.611, 17.386], [9.567, 3.004, 16.51], [10.281, 7.396, 16.559], [6.203, 4.014, 16.864], [10.309, 7.936, 13.78], [3.392, 6.173, 15.105], [6.124, 7.613, 16.731], [4.289, 7.451, 12.5], [2.565, 4.834, 16.072], [1.906, 0.841, 16.282], [9.745, 3.699, 13.512], [3.567, 6.19, 19.431], [6.57, 2.708, 15.639], [3.759, 0.369, 18.963], [7.988, 4.724, 15.322], [7.056, 9.194, 17.391], [5.768, 7.976, 15.027], [7.57, 4.031, 18.022], [8.175, 3.144, 14.388], [5.556, 5.74, 16.627]]}, "structure_after_r2SCAN": {"cell_angstrom": [10.5, 10.5, 31.0], "elements": "Si O Si O O O O Si Si Si O Si Si O O O O O Si O O O Si Si O O Si O O Si Si O Si O O O O O Si O O Si O O O O O Si Si O O O O Si Si O O O O O O Si Si O O O O Si O Si O O O Hf Hf O Hf Hf O Hf Hf O O O O O O O O O Hf Hf Hf O O O O O O O Hf Hf Hf Hf O O O O Hf O O O Hf O O Hf O O O O O Hf O O O O O Hf O O O O Hf O Hf Hf Hf Hf O O O O O Hf O O O Y O O W O O Y O O W O O W O W O O W O O O O O O W O", "tags": "11111001000011011001110101010110000100111000010100101100000111001011101122211121121121111122211112121112121211111212221211212212111211111211122111111111111111111111111111111", "positions_angstrom": [[5.262, 7.486, 11.03], [0.399, 10.085, 12.304], [1.828, 4.525, 10.839], [0.904, 2.049, 14.061], [7.382, 0.41, 10.182], [4.228, 0.771, 6.24], [3.615, 0.023, 8.594], [10.22, 6.57, 10.35], [8.544, 1.323, 6.356], [1.654, 8.799, 6.86], [7.317, 7.693, 6.337], [6.32, 3.353, 6.392], [7.389, 5.628, 10.024], [7.462, 4.004, 9.845], [10.498, 6.438, 8.781], [8.72, 1.592, 14.354], [6.304, 6.22, 11.103], [3.289, 8.769, 6.691], [4.272, 9.977, 7.21], [6.099, 8.846, 10.952], [10.242, 1.994, 11.62], [4.539, 1.063, 15.829], [1.027, 1.058, 6.071], [6.075, 3.3, 9.376], [3.034, 5.487, 8.257], [5.541, 2.417, 10.62], [7.544, 6.204, 6.98], [10.185, 8.055, 10.944], [8.376, 9.32, 8.22], [7.017, 10.034, 11.504], [0.251, 8.423, 15.059], [3.107, 3.1, 7.366], [0.102, 6.146, 7.201], [7.594, 2.522, 5.807], [7.888, 10.376, 5.94], [1.858, 8.562, 15.114], [9.104, 5.886, 6.673], [1.35, 9.315, 8.402], [0.34, 2.907, 12.815], [9.904, 0.054, 9.929], [8.799, 5.943, 10.702], [2.081, 4.222, 7.901], [1.308, 1.248, 7.677], [0.946, 4.78, 6.894], [2.177, 1.953, 5.293], [1.617, 3.619, 12.149], [8.712, 1.345, 8.0], [5.676, 2.09, 12.221], [7.343, 9.203, 6.94], [6.665, 4.953, 6.399], [6.865, 3.077, 12.907], [1.139, 9.95, 5.813], [6.24, 0.573, 12.443], [4.024, 5.63, 9.482], [8.544, 0.18, 9.124], [5.803, 9.532, 7.332], [6.145, 2.661, 7.87], [0.892, 7.412, 6.552], [7.179, 6.339, 8.558], [3.024, 6.171, 17.143], [1.494, 3.806, 9.396], [0.365, 0.625, 11.062], [2.012, 0.276, 8.788], [4.918, 3.121, 5.555], [3.35, 5.045, 10.836], [10.025, 1.533, 5.711], [1.794, 0.766, 10.312], [9.837, 8.85, 12.293], [5.194, 4.616, 9.124], [3.613, 2.255, 6.066], [4.449, 7.176, 9.651], [8.313, 9.403, 12.254], [1.852, 9.868, 23.325], [8.858, 8.197, 24.455], [0.118, 5.76, 22.846], [0.18, 6.743, 20.91], [8.89, 2.859, 22.229], [10.366, 1.37, 15.842], [8.867, 4.77, 23.352], [5.396, 0.405, 17.401], [5.588, 7.859, 20.68], [7.108, 6.952, 24.583], [3.294, 10.212, 13.669], [7.208, 1.339, 22.062], [5.356, 1.804, 24.029], [-0.094, 9.289, 21.006], [8.678, 10.018, 19.361], [8.752, 0.82, 17.016], [8.811, 2.006, 20.105], [7.139, 9.116, 21.11], [3.599, 0.469, 23.862], [7.1, 0.468, 23.873], [5.355, 8.205, 24.448], [5.139, 6.899, 18.855], [3.63, 3.774, 21.876], [0.117, 1.953, 18.091], [2.606, 4.837, 19.414], [3.61, 9.391, 25.165], [0.371, 9.815, 18.199], [8.858, 1.8, 24.045], [0.091, 0.614, 19.844], [3.144, 1.504, 14.479], [7.129, 0.512, 20.198], [3.618, 5.763, 22.845], [4.479, 8.851, 16.78], [1.857, 1.804, 24.027], [7.128, 6.547, 20.922], [1.847, 7.298, 22.648], [8.559, 2.584, 18.033], [3.319, 1.159, 21.977], [10.032, 9.837, 15.476], [3.856, 9.129, 21.166], [1.809, 2.85, 22.195], [5.368, 4.777, 23.342], [9.726, 4.415, 18.547], [0.097, 0.466, 23.872], [5.348, 7.297, 22.642], [3.608, 6.95, 24.586], [4.661, 3.871, 17.261], [0.104, 9.386, 25.173], [5.182, 1.587, 20.574], [9.039, 9.188, 17.398], [7.097, 9.39, 25.174], [2.292, 7.838, 19.008], [1.867, 4.774, 23.344], [0.108, 6.946, 24.592], [7.108, 3.838, 21.796], [7.123, 5.761, 22.845], [0.088, 3.922, 21.746], [1.553, 2.296, 20.21], [3.681, 6.569, 20.901], [5.357, 9.87, 23.313], [3.647, 8.328, 13.926], [8.85, 7.514, 18.633], [1.008, 3.664, 18.796], [8.858, 7.958, 20.558], [5.399, 2.909, 22.292], [1.854, 8.2, 24.454], [4.326, 2.26, 13.015], [3.001, 3.671, 14.804], [0.037, 1.33, 22.031], [8.861, 7.294, 22.647], [8.852, 9.864, 23.328], [1.607, 8.285, 20.922], [1.658, 4.089, 17.022], [7.83, 7.537, 16.154], [6.713, 1.577, 18.413], [9.294, 5.673, 16.693], [1.996, 10.286, 20.195], [5.423, 9.848, 19.456], [3.83, 0.265, 20.288], [0.658, 5.426, 15.016], [0.885, 5.796, 11.113], [2.238, 9.581, 17.146], [9.275, 3.257, 16.097], [10.362, 7.611, 16.417], [6.107, 4.362, 16.462], [10.139, 7.968, 13.627], [3.248, 6.41, 14.642], [6.064, 7.977, 16.124], [4.182, 7.617, 12.21], [2.304, 5.111, 15.542], [1.815, 0.878, 16.079], [9.58, 3.865, 13.282], [3.38, 6.366, 18.893], [6.532, 2.837, 15.554], [3.587, 0.616, 18.456], [7.712, 4.957, 15.097], [6.853, 9.498, 17.058], [5.699, 8.384, 14.439], [7.31, 4.373, 17.776], [8.109, 3.255, 14.268], [5.579, 6.188, 16.182]]}, "run_times": ["melt and quench of 2 cells with the learned potential PET-MAD, 64 runs (173 atoms): 2,105 to 6,368 s each on 4 vCPUs (AMD EPYC, Intel Xeon).", "r²SCAN relaxation, 128 runs (173 atoms): 142 to 796 s each on 16 vCPUs (AMD EPYC, Intel Xeon).", "HSE06 single point, 4 runs (173 atoms): 520 to 941 s each on 16 vCPUs (AMD EPYC, Intel Xeon)."]}